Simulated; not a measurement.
{"formula": "Co3O4", "space_group": "Fd-3m", "property": "electric field gradients and quadrupole couplings", "method": {"name": "r²SCAN+U (U = 2.3 eV on Co)", "program": "dft", "known_error": "In our tests on 74 crystals, none a known magnet or with a U, 83 quadrupole couplings lay typically 10% from the measured ones, but small ones can be far off, and in four salts with nearly degenerate d orbitals Fe's Mössbauer splittings were mostly 1.6 to 3 times too large."}, "notes": ["The gradients are for atoms at rest. Vzz is the tensor's principal value of largest size. A coupling is the size of eQVzz/h, for the isotope's tabulated quadrupole moment Q (Stone, IAEA, INDC(NDS)-0833, 2021). A site's number counts its element's sites in the structure's order.", "The remaining notes are on the crystal's structure and ground state.", "In our tests on oxides, the gap in r²SCAN with a U missed measured ones by 0.5 eV on average, and was about as often too wide as too narrow.", "r²SCAN+U can choose the wrong magnetic order, or give one to a crystal that really has none."], "caution": "The crystal's structure or ground state is in some doubt; see the notes after the results.", "values": {"sites": {"Co1": {"Vzz_1e21_V_per_m2": -0.026, "asymmetry": 0.0, "Vzz_axis": "along ⟨111⟩ (towards a neighbouring O)", "isotope": "59Co", "quadrupole_coupling_size_MHz": 0.262, "highest_NQR_line_MHz": 0.056}, "Co2": {"Vzz_1e21_V_per_m2": 0.31, "asymmetry": 0.14, "isotope": "59Co", "quadrupole_coupling_size_MHz": 3.14, "highest_NQR_line_MHz": 0.671}, "O": {"Vzz_1e21_V_per_m2": -0.4, "asymmetry": 0.17, "isotope": "17O", "quadrupole_coupling_size_MHz": 0.25, "highest_NQR_line_MHz": 0.074}}}, "structure": {"origin_choice": 2, "cell": {"a": 8.084}, "sites": [["Co", "8a", 0.125, 0.125, 0.125], ["Co", "16d", 0.5, 0.5, 0.5], ["O", "32e", 0.2639, 0.2639, 0.2639]], "relaxed_in": "r²SCAN+U (U = 2.3 eV on Co)", "starting_structure": "a measured one from the Crystallography Open Database"}, "ground_state": {"method": "r²SCAN+U", "program": "dft", "energy_above_hull_meV_per_atom": 0, "magnetic_order": "antiferromagnetic"}, "notes_on_the_results": {"notes": ["By Löwdin's projections, Co1's d orbitals hold 7.24 electrons, and dxy + dx²−y² − (dxz + dyz)/2 − dz² is 0.00, with z along the axis of Vzz; Co2's d orbitals hold 7.27 electrons, and dxy + dx²−y² − (dxz + dyz)/2 − dz² is −0.04, with z along the axis of Vzz. These counts move charge from anions to cations, so they compare only between sites with like neighbours, and to about 0.03 electron. A positive imbalance makes Vzz more positive, but uneven p orbitals, which aren't counted, often outweigh it.", "The structure's symmetry would allow no gradient at Co1, but the magnetic order, or a distortion too slight to be shown, breaks that symmetry.", "The gradients are those of the magnetic state, whose order, uneven filling of the orbitals or slight distortion can give a site a gradient or an asymmetry that the structure's symmetry forbids. Where it makes a site's atoms differ, the largest is given. Vzz runs from −0.24 to +0.31 at Co2 and from −0.40 to −0.23 at O. An NQR line leaves out the hyperfine field of that order, which would split it.", "The remaining notes are on the crystal's structure and ground state.", "The electrons with a U may settle in several states, and this is the lowest that a search found in this cell."]}, "run_times": {"this_property": ["r²SCAN+U single point with electric field gradients (28 atoms, 256 k-points, spin-polarised): 50 s on 16 vCPUs (Intel Xeon).", "r²SCAN+U single point (28 atoms, 256 k-points, spin-polarised): 1.8 min on 16 vCPUs (Intel Xeon).", "Together these used 43 vCPU-minutes."]}}